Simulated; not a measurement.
{"film": "amorphous In–Ga–Zn oxide (In:Ga:Zn = 1:4:1)", "defect": "an oxygen vacancy", "method": "Plane-wave PAW DFT in VASP 6.6.1, with the potentials In_d, Ga_d_GW, Zn, O and H, at 450 eV, in a periodic amorphous cell of about 72 metal atoms, made self-consistent at the one k-point (¼, ¼, ¼). Each run begins with a rough one in PBEsol, which in a charged cell gives a BRMIX warning, as it starts from neutral atoms. Every run is a single point at a structure that r²SCAN relaxed in our DFT code, in a cell that a learned potential had quenched. A defect's structure is a minimum from a search about one site. It needn't be the lowest there, nor its charge the stable one. The cell has one defect for about 100 O, and a uniform background cancels any charge. Its O are matched to the perfect film's by the least movement, which also names any vacant site, and a distance from the defect is from the nearest of that site and its H. r²SCAN and LAK are meta-GGAs, and HSE06 is a screened hybrid. A shift is a core electron's binding energy, as XPS sees it, less its element's mean in the perfect cell. An initial-state shift has no hole, and is that of the depth of r²SCAN's 1s level, for the metals too. A shift with the hole comes from the cost in total energy of taking an electron from one atom's O 1s, In 3d, Ga 2p or Zn 2p shell and out of the cell, while the valence electrons relax, without spin, and the atoms and the other core electrons are held. That cost less the 1s level's depth is set against its mean over eight O, or two atoms of that metal, drawn at random from the perfect cell, and the difference is added to the initial-state shift. A defect's cell is aligned with the perfect one on the levels of the half of the atoms that lie furthest from the defect. The atoms described are any hydroxyl's O, the nearest metal to any H on metal and, where electrons are trapped, the nearby metal or pair of metals whose spheres gain most s electrons in r²SCAN. Beside an H, those must also match the metals that hold the electrons in our DFT code. If that leaves no O or no metal, the most changed one is added, which is that within 4 Å whose 1s level the defect moves most, up or down. In, Ga and Zn count as bonded to O within 2.65, 2.35 and 2.5 Å, and to H within 2.45, 2.2 and 2.25, and H to O within 1.3.", "film's_making": "The film is modelled by 8 cubic, periodic and stoichiometric cells of 174 atoms, with no surface and no hydrogen of their own. A learned potential cooled each from a melt, at 10 K/ps from 1,900 to 700 K, at no pressure. r²SCAN relaxed the cells to zero pressure, though a cube keeps a shear stress of about 1 GPa, and aged them: it put a vacancy (neutral, and +2) or a proton at each O, or a hydride beside each metal atom, relaxed, undid that and relaxed again, and kept any form that was over 0.04 eV lower with no O–O or metal–metal bond. A wider search can still find lower ones. A sputtered or ALD film isn't made so, and its structure may differ.", "known_errors": "An initial-state shift can have the wrong sign beside a defect: in our first 450 or so defects, r²SCAN's hole added 0.4 to 1.0 eV at a hydroxyl, and took 0.3 to 1.0 eV from a metal with trapped electrons, 0.2 ± 0.1 from a hydride's metal and 0.1 ± 0.2 from an O beside a vacancy. Beside a charged defect that was alone, with no free carriers, the shifts would be roughly 0.2 eV higher for each positive charge and lower for each negative one, which can be 100% of them, and that isn't added. The few drawn atoms leave the zero of the shifts with a hole unsure by about 0.04 eV, or 8% of a shift of 0.5 eV. In five defects' cells, a cutoff of 600 eV or four k-points moved r²SCAN's shifts by at most 0.01 eV, or 2% of their mean size. Between gases, such shifts were within about 5% of those of PySCF with all electrons, though each metal had only two or three gases. No larger cell was tried, and no second code has repeated a film.", "lab_check": "Against hydroxyls' measured O 1s shifts in eight crystalline hydroxides and oxyhydroxides, r²SCAN's were 14% (0.16 eV) off on average, mostly too small, which passes our bar of 25%. LAK's and HSE06's were 12% off. In amorphous InGaZnO₄, ZnGa₂O₄ and ZnAl₂O₄, seven separations of O 1s from a metal's line, less the same in that metal's own oxide, were 92% (0.23 eV) off in r²SCAN, which misses that bar, though the sources themselves scatter by 0.1 to 0.3 eV. The shifts of metal–metal bonds in GaSe and InSe had the right sign and were 33% too small, but are too few for a test. No shift at a vacancy or a hydride was checked.", "series": "XPS shifts: oxygen vacancies in amorphous In–Ga–Zn oxide (In:Ga:Zn = 1:4:1)", "cell": {"name": "cell 7, site 170", "atoms_with_no_defect": "In12 Ga48 Zn12 O102", "side_Å": 12.89, "film's_density_g/cm³": 5.53}, "charge": "+2", "metals_about_the_vacant_site_in_the_perfect_film": "Ga2Zn", "atoms_within_4_Å_of_the_defect_or_described_below,_by_their_numbers_in_this_cell,_xyz_in_Å": "the vacant site: 0.00 0.00 0.00; O 103: 1.23 -1.45 -0.48; Zn 67: -0.15 -1.77 0.88; Ga 27: 2.10 0.15 -1.05; O 158: 1.30 -1.03 2.08; O 155: -1.13 2.24 -0.98; O 79: -2.76 0.18 -0.46; Ga 22: -2.33 1.82 0.34; O 149: -1.52 -2.50 -0.57; O 148: 1.38 0.71 -2.65; O 87: 2.52 1.92 -0.55; O 116: -1.67 1.97 2.01; Zn 68: -1.10 1.70 -2.87; In 7: 2.93 -1.87 1.05; Zn 66: -3.30 -1.53 -0.07; O 108: -1.07 -2.89 2.13; O 115: 3.68 -0.63 -0.48; O 130: 0.27 -2.28 -3.08; O 160: -1.04 -0.54 3.71; Zn 60: -0.22 3.35 2.05; In 8: 1.77 -3.01 -1.86; Ga 49: -1.35 -2.82 -2.45", "atoms": [{"line": "O 1s of atom 115", "is": "the most changed O within 4 Å", "neighbours_(and_how_many_O_each_metal_has)": "Ga at 1.85 Å (4 O), Ga at 1.90 Å (5 O), In at 2.12 Å (6 O)", "from_the_defect_Å": 3.77, "in_the_perfect_film": "Ga at 1.88 Å (4 O), Ga at 1.95 Å (4 O), In at 2.19 Å (6 O), In at 2.58 Å (6 O)", "moved_from_there_Å": 0.86, "initial-state_shift_in_r²SCAN_eV": -0.47, "of_which_the_change_from_the_perfect_film_eV": -1.1, "shift_with_the_hole_eV": {"r²SCAN": -0.47, "LAK": -0.48, "HSE06": -0.48}}, {"line": "Zn 2p of atom 67", "is": "the most changed metal within 4 Å", "neighbours": "O at 1.91, 1.97, 2.02 and 2.13 Å; nearest metal In at 3.09 Å", "from_the_defect_Å": 1.99, "in_the_perfect_film": "O at 1.95, 2.02, 2.04, 2.09 and 2.10 Å; nearest metal In at 3.00 Å", "moved_from_there_Å": 0.09, "initial-state_shift_in_r²SCAN_eV": 0.5, "of_which_the_change_from_the_perfect_film_eV": 1.04, "shift_with_the_hole_eV": {"r²SCAN": 0.49, "LAK": 0.5, "HSE06": 0.53}}], "other_atoms_within_4_Å": {"columns": "the atom (and its neighbours), its distance from the defect in Å, its initial-state shift in r²SCAN, and the change in that from the perfect film, in eV", "rows": ["O 103 (In2GaZn) 1.97 0.21 0.72", "Ga 27 (4 O) 2.35 0.10 -0.02", "O 158 (InGaZn) 2.66 -0.58 0.19", "O 155 (Ga2Zn, was Ga3Zn) 2.70 -0.34 -0.21", "O 79 (Ga2Zn) 2.80 0.14 0.13", "Ga 22 (4 O) 2.97 0.15 0.35", "O 149 (Ga2Zn2) 2.98 0.33 0.26", "O 148 (In2Ga, was In2GaZn) 3.07 0.08 -0.17", "O 87 (InGa2) 3.21 0.01 -0.09", "O 116 (Ga2Zn) 3.28 0.41 0.33", "Zn 68 (4 O, was 5 O) 3.51 0.39 0.20", "In 7 (6 O) 3.64 -0.30 0.02", "Zn 66 (4 O) 3.64 0.37 0.15", "O 108 (GaZn2) 3.75 -0.32 0.33", "O 130 (In2Ga) 3.85 0.00 -0.24", "O 160 (Ga2Zn) 3.89 -0.14 0.01", "Zn 60 (4 O) 3.94 -0.28 0.00", "In 8 (5 O, was 6 O) 3.96 -0.17 0.26", "Ga 49 (4 O) 3.97 0.37 0.05"]}, "initial-state_shifts_in_r²SCAN_of_the_cell's_101_O": {"mean_change_from_the_perfect_film_of_the_12_within_4_Å_eV": 0.01, "greatest_eV": {"here": 1.32, "at_the_same_sites_in_the_perfect_film": 1.22}, "number_over_+0.8_eV": {"here": 5, "at_the_same_sites_in_the_perfect_film": 3}}, "rough_addition_to_the_shifts_beside_the_defect_if_it_were_alone,_with_no_background_or_free_carriers,_as_a_point_charge_in_the_film's_calculated_static_permittivity_eV": 0.43, "mean_seconds_for_one_hole_on_16_vCPUs,_with_the_last_two_starting_from_r²SCAN's_orbitals": {"the start in PBEsol": 254, "r²SCAN": 414, "LAK": 387, "HSE06": 2470}, "run_times": ["r²SCAN ground state, with core levels and field gradients, in VASP, 2 runs (173 to 174 atoms): 835 to 881 s each on 16 vCPUs (AMD EPYC).", "single points with a core hole in r²SCAN, then LAK, then HSE06, in VASP, 2 runs (173 atoms): 3,129 to 3,924 s each on 16 vCPUs (AMD EPYC, Intel Xeon).", "LAK ground state, with core levels and field gradients, in VASP (173 atoms): 1,167 s on 16 vCPUs (Intel Xeon).", "HSE06 ground state, with core levels and field gradients, in VASP (173 atoms): 3,561 s on 16 vCPUs (AMD EPYC)."]}